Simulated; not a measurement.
{"defect": "interstitial F", "stack": "amorphous HfO₂ between TiN(001) electrodes with 5.2 more O per nm²", "series": ["Interstitial F, in a stack of amorphous HfO₂ between TiN(001) electrodes with 5.2 more O per nm², by its depth", "Interstitial F inside the electrode, for amorphous HfO₂ between electrodes, by the electrode"], "model": "The clean cell has 301 atoms and an area of 116 Å², with sides of 10.8 and 10.8 Å. It repeats the electrode and the oxide with no vacuum, so it's a shorted capacitor with two interfaces, whose outer planes of metal are 20.0 Å apart. The electrode is 5 atomic planes of rock-salt TiN(001). It has r²SCAN's lattice. The oxide has 6 O atoms beyond its formula for each interface. So thin a glass lies partly in layers along the electrodes. In r²SCAN this glass's bands lie about 0.3 eV higher in its middle than near its faces, which a charged defect feels, and which the given edges average out. The learned potential PET-MAD melted the oxide and cooled it over 19 ps to its bulk's density, with springs that kept the electrode whole and the layers from mixing. r²SCAN took the lowest of 3 such stacks, tried 14 local disturbances on it (none of the last round lowered it by over 0.06 eV), and relaxed its atoms and period. It is one model, and a real interface has many structures. A barrier comes from a straight line through the oxide's inner potentials, extended towards the metal, though in a glass they can bend. ", "method": "Plane-wave PAW DFT, with waves that fade out about a cutoff of 510 eV and end at 561, a shifted 2×2×1 k-mesh and 0.2 eV of Gaussian smearing, extrapolated to none. The meta-GGA r²SCAN relaxed all the atoms. The screened hybrid HSE06, the meta-GGA LAK and the GGA PBEsol are single points on its structures. Each functional's last run had a search for lower electronic states, and a free spin unless a note says otherwise. A hybrid gives the oxide the widest gap of these, and is the least suited to the metal. The learned potential PET-MAD tried it in 14 voids of this region, and relaxed 26 more starts around the best. r²SCAN relaxed 5 of the resulting forms. Before r²SCAN's lowest form was chosen, another learned potential relaxed 64 distortions of the best so far, and r²SCAN relaxed 3 of the new forms that it gave. The lattice is the clean stack's. Every formation energy includes r²SCAN's step to a 4×4×1 mesh, which is +0.12 eV. The oxide's band edges are its bulk's in the same functional, lined up by the potential at its inner atoms. A glass's lie in the tails of its bands. The cell is neutral, so any charge on the defect comes from the electrodes, whose Fermi level sets it. Every value is for this cell's 8.6 × 10¹³ defects per cm², with no correction to a lone defect. Inside the oxide that density favours smaller charges, lowers a positive defect's levels and raises a negative one's. No value has vibrations or temperature.", "known_errors": "Against 10 measured barriers for electrons, in stacks with stoichiometric interfaces, HSE06 was 1.34 eV off on average (42% of their size), mostly too low. That failed our check, as it did no better between like cases than predicting no change. Against 8 measured barriers for electrons, in stacks with oxidised interfaces, HSE06 was 0.80 eV off on average (25% of their size), mostly too low. That failed our check, as it did no better between like cases than predicting no change. A defect's shift of the barrier had the measured sign in 9 of 9 cases in HSE06, as a median over sites, though 7 of those medians were under 0.1 eV. No formation energy or size of a shift was checked. Where this model's barriers differ from a real gate's, a defect inside the oxide can take another charge there, and its energy differs by about its charge times that. In r²SCAN, doubling the cell's area (at one k-point) lowered the formation energies of charged defects inside the oxide by 0.07 to 0.21 eV in HfO₂ (four cases, averaging 3.5% of their mean size) and by 0.4 to 0.5 eV in SiO₂ (three, 23%). It moved two in amorphous Al₂O₃ by −0.1 and +0.7 eV, the second of which had rebuilt the small cell's glass, and two at an interface by up to 0.06 eV. A harder search, from other random starts, agreed within 0.02 eV in 22 of 23 sampled cases, and lowered one O vacancy in a glass by 1.4 eV (23%). Both used only PET-MAD. Further starts from another learned potential lowered 5 of 50 cases by over 0.1 eV, by a median of 0.4 eV (19%) and up to 4.8, and the method says whether this case had those. No search annealed, so a lower form can still be missed, above all in a glass.", "notes": ["It's only metastable here: a relaxation in which the atom left this region gave a lower formation energy, of about −0.05 eV in r²SCAN.", "In r²SCAN the bonding also changed over 5 Å from the defect (5 bonds), which is particular to this model, and the bands' shifts include that dipole.", "The barrier's shift is this form's, and not the defect's in general. In r²SCAN another form, in which no atom has left its site, is 0.81 eV higher, and at this cell's density shifts it by +0.02 eV instead of −0.19."], "conventions": "A formation energy exchanges atoms with F₂ molecules. Edges and peaks count from the Fermi level, and the near atoms' places from the defect, with z rising through the oxide from interface 1 to 2. The barrier runs from the Fermi level to the oxide's conduction edge. The bands' shift fades towards a far electrode because the two are shorted. The barrier's shift follows that of the bands back to the nearer interface, and a positive one raises the electrode's effective work function.", "formation_energy_eV": {"HSE06": 1.36, "LAK": 1.29, "r²SCAN": 1.16, "PBEsol": 0.99}, "shift_of_that_barrier_eV": {"HSE06": -0.22, "LAK": -0.2, "r²SCAN": -0.19, "PBEsol": -0.17}, "agreement_of_the_functionals": {"formation_energy": "the same sign in all, with a spread of 0.37 eV, or 31% of its mean size", "shift_of_the_barrier": "the same sign in all, with a spread of 0.05 eV, or 26% of its mean size"}, "relaxed_structure": {"r²SCAN": {"bonds_angstrom": {"F302": {"Ti64": 2.17, "Ti86": 2.21, "Ti102": 2.28, "Ti94": 2.32}}, "new_bonds_between_host_atoms_angstrom": {"N82–N111": 1.34, "N82–Ti123": 2.01, "O152–Hf256": 2.5, "Hf159–O175": 2.72, "O183–Hf273": 2.53, "Hf266–O268": 2.66}, "broken_bonds_angstrom": {"Ti64–N82": 4.46, "N82–Ti86": 4.26, "N82–Ti94": 3.12, "N82–Ti102": 3.52, "N111–Ti116": 2.89, "N111–Ti123": 2.8, "O152–Hf218": 3.16}, "largest_move_of_a_host_atom_angstrom": {"within 5 Å": 2.4, "beyond": 0.47}, "near_atoms_angstrom": {"F302": [0.0, 0.0, 0.0], "Ti64": [0.02, -0.1, -2.17], "Ti86": [-0.43, 2.17, 0.1], "Ti102": [2.25, 0.32, 0.17], "Ti94": [-2.26, -0.49, 0.15], "Ti93": [0.51, -2.31, 0.25], "N82": [-0.03, -1.61, 2.03], "N54": [-0.4, 1.98, -1.98], "Ti116": [-0.19, 0.15, 2.85], "N60": [-0.5, -1.95], "N70": [2.08, 0.32, -1.98], "N92": [1.66, 2.36, 0.13], "N59": [0.42, -1.95], "N83": [-2.47, 1.58, 0.13], "N122": [2.03, 0.3, 2.19], "N106": [-0.4, 2.02, 2.2], "N99": [2.51, -1.74, 0.06]}}}, "other_minima_without_the_electronic_search": {"r²SCAN": [{"eV_higher": 0.17, "bonded_to": "five Ti"}, {"eV_higher": 0.33, "bonded_to": "five Ti"}, {"eV_higher": 0.52, "bonded_to": "five Ti"}, {"eV_higher": 0.81, "bonded_to": "four Ti"}, {"eV_higher": 0.88, "bonded_to": "four Ti"}]}, "electrons": {"HSE06": {"bader_charges": {"F302": -0.89, "Ti64": 1.84, "Ti86": 1.94, "Ti102": 1.97, "Ti94": 1.94, "Ti93": 1.95}, "their_changes_from_the_clean_stack": {"Ti64": -0.01, "Ti86": -0.02, "Ti102": -0.01, "Ti94": -0.02, "Ti93": -0.01}, "spin_on_the_near_atoms_muB": 0.0, "shift_of_the_oxide's_bands_eV_by_distance_from_that_interface": {"4 Å": -0.17, "7 Å": -0.15, "10 Å": -0.13, "13 Å": -0.1, "16 Å": -0.04}}, "LAK": {"bader_charges": {"F302": -0.88, "Ti64": 1.86, "Ti86": 1.95, "Ti102": 1.98, "Ti94": 1.95, "Ti93": 1.95}, "their_changes_from_the_clean_stack": {"Ti64": -0.01, "Ti86": -0.02, "Ti102": -0.01, "Ti94": -0.03, "Ti93": -0.02}, "spin_on_the_near_atoms_muB": 0.0, "shift_of_the_oxide's_bands_eV_by_distance_from_that_interface": {"4 Å": -0.16, "7 Å": -0.13, "10 Å": -0.12, "13 Å": -0.08, "16 Å": -0.03}}, "r²SCAN": {"bader_charges": {"F302": -0.88, "Ti86": 1.89, "Ti102": 1.92, "Ti94": 1.89, "Ti93": 1.89}, "their_changes_from_the_clean_stack": {"Ti64": -0.01, "Ti86": -0.02, "Ti102": -0.01, "Ti94": -0.02, "Ti93": -0.01}, "spin_on_the_near_atoms_muB": 0.0, "shift_of_the_oxide's_bands_eV_by_distance_from_that_interface": {"4 Å": -0.15, "7 Å": -0.12, "10 Å": -0.11, "13 Å": -0.08, "16 Å": -0.02}}, "PBEsol": {"bader_charges": {"F302": -0.85, "Ti64": 1.71, "Ti86": 1.79, "Ti102": 1.82, "Ti94": 1.79, "Ti93": 1.79}, "their_changes_from_the_clean_stack": {"Ti64": 0.0, "Ti86": -0.01, "Ti102": 0.0, "Ti94": -0.02, "Ti93": -0.01}, "spin_on_the_near_atoms_muB": 0.0, "shift_of_the_oxide's_bands_eV_by_distance_from_that_interface": {"4 Å": -0.14, "7 Å": -0.11, "10 Å": -0.09, "13 Å": -0.07, "16 Å": -0.01}}}, "run_times": ["survey of an interstitial's places with the learned potential PET-MAD (302 atoms): 119 s on 16 vCPUs (AMD EPYC).", "search of the defect's forms with the learned potential PET-MAD (302 atoms): 392 s on 16 vCPUs (AMD EPYC).", "relaxation with r²SCAN, 6 runs (301 to 302 atoms): 154 to 1,579 s each on 16 vCPUs (AMD EPYC, Intel Xeon, Intel Xeon Platinum 8488C).", "single point with r²SCAN, 2 runs (301 atoms): 286 to 718 s each on 32 vCPUs (AMD EPYC).", "relaxations with a learned potential, and not DFT (302 atoms): 13 s on one shared H100.", "relaxation with r²SCAN, 4 runs (301 to 302 atoms): 22 to 30 s each on one H100.", "single point with r²SCAN, 2 runs (302 atoms): 22 to 56 s each on one H100.", "single point with HSE06 (301 atoms): 254 s on one H200.", "single point with HSE06 (302 atoms): 285 s on one H100.", "single point with LAK (301 atoms): 704 s on 32 vCPUs (AMD EPYC).", "single point with LAK (302 atoms): 60 s on one H100.", "single point with PBEsol (301 atoms): 631 s on 32 vCPUs (AMD EPYC).", "single point with PBEsol (302 atoms): 40 s on one H100."]}